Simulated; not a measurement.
{"fragment": "CH2NH2", "formula": "CH4N", "face": "Ni₂Al₃(10-11)", "about": "Part of a network of reactions for the thermal atomic layer deposition of Ni2Al3 on itself. The slab was cut from the crystal at rev-vdW-DF2's lattice (a = 4.023, c = 4.895 Å), and is 8.5 Å thick, with its lowest 56% of atoms held and Al outermost. In rev-vdW-DF2 it had the lowest surface energy of 27 endings of 9 low-index faces that aren't polar, each in its smallest cell, at chemical potentials midway between those of the film's equilibria with its two neighbouring solids. In rev-vdW-DF2's tests of this slab with Cl, CO and an adatom, a finer k-mesh than the energies' moved an energy of adsorption by up to 0.01 eV (0.9%), a wider cell (where the site was the same) by 0.01 eV (0.9%), and more held layers by 0.04 eV (2.9%), where the percentages are of those energies' mean size.", "method": "Plane-wave PAW DFT. rev-vdW-DF2 made the structures and vibrations, from starts that learned potentials proposed, and r²SCAN+rVV10, optB88-vdW and RPBE are single points on those structures. optB88-vdW is close kin to rev-vdW-DF2, so their agreement shows little, and RPBE has no dispersion, so it binds large fragments too weakly. A star marks what is adsorbed. Each fragment is alone in its cell on a clean face, where a film that grows is crowded and rough. Energies are electronic, with no zero-point energy unless they say so. The slab is Al60Ni30, with its lowest 50 atoms held, in a cell of 1.21 nm² by 25 Å, with a dipole correction. Its k-mesh is 2×2 shifted for structures and 3×3 for energies, which are extrapolated from a Gaussian smearing of 0.2 eV. Each energy had a search for lower electronic states. rev-vdW-DF2's also tested for a magnet, and the other methods have spin only where it found one. Free molecules and solids were relaxed in rev-vdW-DF2 too, in cells and meshes of their own, and each method has one cutoff for them and the slab. Atoms count as bonded within 1.22 times the sum of their covalent radii plus 0.1 Å, and hollows of different stacking aren't told apart. Wavenumbers are with the slab held still, so by the reduced mass the stretch of a bond to one of its atoms is too low, by up to about half where that atom is much the lighter.", "search": "The learned potential PET-MAD relaxed 40 starts, which were made by docking it at random sites. It then tried 16 changes to the lowest. Another learned potential relaxed 96 more starts. DFT relaxed 2 of the proposed structures.", "known_errors": ["Against 9 binding energies of H, O and small molecules on Ru, Rh and Ir, derived from measurements, the mean absolute error was 0.33 eV (29% of the mean size) in rev-vdW-DF2, 0.49 (43%) in r²SCAN+rVV10, 0.33 (29%) in optB88-vdW and 0.29 (25%) in RPBE. In rev-vdW-DF2, all of them were too strong. RPBE's error is mostly that of NH₃ and two alkanes, which it binds too weakly or not at all. In rev-vdW-DF2, 7 differences between them of over 0.2 eV (0.61 on average) were 25% off, and 100% had the right sign. So rev-vdW-DF2 missed our pass mark (0.2 eV and 25%, with differences under 50% off and 85% right in sign). Trends between faces are barely tested. No measured case had a halogen, a precursor or a large ligand, or was on Mo or a compound.", "A random 75 early fragments were searched again, about three times as hard and from another seed. In rev-vdW-DF2 that found a state over 0.1 eV lower (3% of a mean formation energy) in 6 of them, by at most 0.8 eV. The larger ones among them had had about 50 to 65 starts on PET-MAD, where later ones have 112."], "formation_energy_eV": {"reaction": "CH4(g) + NH3(g) → CH2NH2* + 1.5 H2(g)", "rev-vdW-DF2": -0.31, "r²SCAN+rVV10": -0.3, "optB88-vdW": -0.37, "RPBE": 0.35, "range": "0.72 eV, 217% of their mean size (0.07 eV without RPBE)", "signs": "differ, but only by RPBE's"}, "in_rev-vdW-DF2": {"bonded": "C to 1 Al; N to 1 Al", "bonds_to_the_slab_Å": {"C1–Al(s)": [2.06], "N4–Al(s)": [2.05]}, "own_bonds_Å": {"C1–H2": 1.1, "C1–H3": 1.1, "C1–N4": 1.52, "N4–H5": 1.03, "N4–H6": 1.03}, "bader_charge_e": -0.82, "bader_charges_e": {"C1": -0.33, "H2": -0.0, "H3": -0.01, "N4": -1.19, "H5": 0.36, "H6": 0.35}, "work_function_eV": {"clean": 3.87, "with_it": 3.41}, "largest_move_of_a_slab_atom_Å": 0.26, "poses_and_their_eV_above_it_on_the_structures_mesh": [["C to 1 Al; N to 1 Al", 0.0], ["C to 1 Al; N to 1 Al", 0.37]], "structure_Å": "C1 0.00 0.00 2.10; H2 0.45 0.62 2.89; H3 -1.04 -0.21 2.39; N4 0.72 -1.33 2.04; H5 0.40 -1.98 2.77; H6 1.72 -1.17 2.21; Al(s) 0.01 0.80 0.21; Al(s) 0.63 -2.09 0.14"}, "run_times": ["a search for a fragment's poses with the learned potential PET-MAD (96 atoms): 244 s on 16 vCPUs (AMD EPYC).", "relaxations with a learned potential, and not DFT (96 atoms): 13 s on one shared H100.", "rev-vdW-DF2 relaxation of a slab, 3 runs (90 to 96 atoms): 31 to 87 s each on 16 vCPUs (AMD EPYC, Intel Xeon).", "rev-vdW-DF2 single point on a slab, with a search for lower electronic states, 3 runs (90 to 96 atoms): 43 to 940 s each on 16 vCPUs (Intel Xeon).", "r²SCAN+rVV10 single point on a slab, with a search for lower electronic states, 2 runs (90 to 96 atoms): 135 to 153 s each on 16 vCPUs (AMD EPYC).", "optB88-vdW single point on a slab, with a search for lower electronic states, 2 runs (90 to 96 atoms): 32 to 107 s each on 16 vCPUs (AMD EPYC, Intel Xeon).", "RPBE single point on a slab, with a search for lower electronic states, 2 runs (90 to 96 atoms): 40 to 42 s each on 16 vCPUs (AMD EPYC, Intel Xeon).", "rev-vdW-DF2 force constants of an adsorbate by finite differences in the DFT code (96 atoms): 1,062 s on 16 vCPUs (Intel Xeon)."]}